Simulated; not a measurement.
{"material": "amorphous Nb₀.₇Ga₀.₃O₂.₂ on Si", "family": "amorphous insulators on silicon, germanium and other cubic channels", "design": {"channel": "Si", "host": "Nb", "guest": "Ga", "share": 0.3, "nitrogen": 0}, "what": "one cell of amorphous Nb₀.₇Ga₀.₃O₂.₂", "formula": "Ga9Nb21O66", "method": "Quenched from the melt with the learned potential PET-MAD, which also gave the vibrations, and relaxed with its cell in r²SCAN (our DFT code). The gap with vibrations is from one snapshot, so its difference from the gap at rest is noisy. A gap is at Γ. It passes over one filled level for every 20 anions, and up to as many empty ones that are spread over fewer than ten atoms. The number of empty levels that are passed over is 0 in r²SCAN, 0 in HSE06, and in dielectric-dependent PBE0 0 at rest and 3 in the snapshot. So those four gaps may not all end on the same level. With no empty level passed over in each, and the same filled ones, the gaps would be 3.27, 4.34, 5.25 and 4.96 eV. Our DFT code is version 0.2.0, and VASP is version 6.6.1, in our patched build r10. PET-MAD gives forces in two ways, as the gradient of its energy and by a quicker direct prediction, which needn't agree with it. This cell was quenched with the gradient, and the glasses in the method's own check against measurements with the direct forces. The optical permittivity is from r²SCAN in VASP.", "check_against_measurements": {"summary": "This method failed its check, against internal photoemission from one group on 12 channels and photoemission from seven groups on silicon. Between channels, a change in the insulator's conduction edge over the channel's valence edge was 0.68 eV off (root mean square), where 0.5 was allowed and predicting no change gives 0.70. A change of insulator was 0.69 eV off for electrons, against 0.64, and 0.87 for holes, against 0.92. Without silica, both were about twice as far off as predicting no change. Against internal photoemission, the conduction edges of insulators other than silica lay 0.5 eV too low on silicon, on average, and 0.5 eV too high on germanium. Barriers for holes were 0.7 eV too high on average, and Al₂O₃'s and HfO₂'s on silicon 0.9 to 2.3 eV too high. Nine of the alloy channels weren't compared, SiGe among them. The channel's gap, which the barrier for electrons subtracts, is unchecked, as are the density, the permittivity and the bonds.", "properties": {}}, "caveats": ["By our own rule, a cell is partly crystallised if its cations' strongest Bragg peak is over half a perfect crystal's. Glassy ones have 0.15 to 0.4 of it, and some lie between.", "The hybrid's gaps of these glasses can miss those of real films by about 2 eV either way. Silica's is 9.9 eV against a measured 8.9 (Afanas'ev and Stesmans, 2000)."], "quench_ps": 13.8, "partly_crystallised": false, "density_g_cm3": 4.104, "optical_permittivity_zz": 3.768, "gap_ev": {"r2scan": 3.273, "hse06": 4.337, "dielectric_dependent_pbe0": 5.247, "dielectric_dependent_pbe0_with_vibrations": null}, "cations": {"Ga": {"anions_around": 4.222, "median_bond_angstrom": 1.863}, "Nb": {"anions_around": 5.524, "median_bond_angstrom": 1.958}}, "largest_force_left_ev_angstrom": 0.047, "structure_from_learned_potential": {"lattice_angstrom": [[11.487, 0.0, 0.0], [0.0, 11.487, 0.0], [0.0, 0.0, 11.487]], "sites_fractional": [["O", 0.6653, 0.8266, 0.2602], ["Nb", 0.2993, 0.7716, 0.44], ["O", 0.816, 0.3279, 0.8484], ["O", 0.9847, 0.3286, 0.4386], ["Nb", 0.1635, 0.7884, 0.7583], ["Nb", 0.5755, 0.0619, 0.8148], ["O", 0.0076, 0.7399, 0.7594], ["O", 0.3883, 0.3767, 0.8423], ["O", 0.1165, 0.5014, 0.4997], ["O", 0.0881, 0.0832, 0.4039], ["Nb", 0.1698, 0.0236, 0.0142], ["O", 0.833, 0.1749, 0.0569], ["Nb", 0.2308, 0.0782, 0.475], ["O", 0.8077, 0.1291, 0.4541], ["O", 0.7522, 0.8381, 0.5546], ["Ga", 0.9581, 0.1655, 0.4418], ["Nb", 0.8074, 0.1765, 0.9026], ["O", 0.9902, 0.4254, 0.7019], ["Nb", 0.6689, 0.6444, 0.8056], ["O", 0.773, 0.7734, 0.7925], ["O", 0.215, 0.4379, 0.6813], ["Ga", 0.8302, 0.3993, 0.7087], ["O", 0.4933, 0.9722, 0.9187], ["O", 0.7316, 0.5797, 0.9658], ["O", 0.5756, 0.6945, 0.6803], ["O", 0.9398, 0.5232, 0.3453], ["O", 0.8474, 0.9802, 0.245], ["O", 0.9361, 0.7598, 0.3396], ["O", 0.4072, 0.7569, 0.315], ["O", 0.9502, 0.9519, 0.6675], ["Ga", 0.3938, 0.8501, 0.9363], ["O", 0.1719, 0.6908, 0.3809], ["O", 0.5454, 0.4157, 0.0306], ["O", 0.5256, 0.6225, 0.894], ["O", 0.3718, 0.1731, 0.5752], ["O", 0.1415, 0.407, 0.2298], ["O", 0.9017, 0.4426, 0.1365], ["O", 0.4473, 0.8326, 0.533], ["O", 0.2547, 0.885, 0.0026], ["Nb", 0.6008, 0.9007, 0.5495], ["Ga", 0.3793, 0.1246, 0.202], ["Ga", 0.2788, 0.5026, 0.5364], ["O", 0.3632, 0.1213, 0.3699], ["O", 0.9576, 0.2177, 0.2537], ["O", 0.9776, 0.5682, 0.9237], ["Nb", 0.514, 0.8226, 0.2066], ["O", 0.7429, 0.5298, 0.7273], ["Nb", 0.3398, 0.2862, 0.7076], ["Nb", 0.9904, 0.3811, 0.2666], ["O", 0.4226, 0.1941, 0.056], ["O", 0.4617, 0.7658, 0.0548], ["O", 0.6016, 0.0351, 0.4751], ["O", 0.2577, 0.9235, 0.4153], ["O", 0.6441, 0.1547, 0.6744], ["O", 0.4647, 0.9751, 0.1981], ["Nb", 0.8822, 0.8119, 0.6678], ["Ga", 0.3024, 0.4307, 0.2348], ["O", 0.4025, 0.3847, 0.5873], ["O", 0.7303, 0.0312, 0.8602], ["O", 0.1794, 0.2388, 0.7101], ["Ga", 0.4255, 0.7325, 0.6674], ["O", 0.2098, 0.2731, 0.4792], ["O", 0.194, 0.7903, 0.6044], ["O", 0.2345, 0.0908, 0.1438], ["O", 0.5683, 0.9396, 0.701], ["O", 0.3501, 0.8025, 0.7879], ["Ga", 0.8302, 0.8276, 0.2376], ["O", 0.1894, 0.0301, 0.6232], ["O", 0.1989, 0.6365, 0.8275], ["O", 0.3424, 0.4505, 0.3922], ["O", 0.8668, 0.7174, 0.1206], ["O", 0.5772, 0.6296, 0.1764], ["O", 0.947, 0.1281, 0.8297], ["Nb", 0.0105, 0.6467, 0.4228], ["O", 0.5617, 0.2748, 0.4364], ["Nb", 0.0908, 0.3415, 0.5781], ["O", 0.1222, 0.9372, 0.8215], ["Nb", 0.0844, 0.0897, 0.7465], ["O", 0.6253, 0.2105, 0.9113], ["O", 0.1732, 0.1308, 0.8894], ["O", 0.154, 0.4046, 0.9243], ["O", 0.4384, 0.1749, 0.7994], ["Nb", 0.6854, 0.2034, 0.5288], ["Nb", 0.399, 0.284, 0.4335], ["Nb", 0.4842, 0.2879, 0.948], ["Nb", 0.104, 0.501, 0.8236], ["O", 0.7686, 0.3321, 0.5795], ["Ga", 0.9175, 0.0876, 0.1629], ["O", 0.3525, 0.529, 0.1218], ["O", 0.0199, 0.0105, 0.0657], ["O", 0.3807, 0.2906, 0.2567], ["O", 0.9378, 0.6886, 0.5602], ["Nb", 0.8697, 0.5782, 0.0425], ["O", 0.3497, 0.6424, 0.5558], ["Nb", 0.496, 0.5756, 0.0569], ["O", 0.0071, 0.1905, 0.6064]]}, "structure_after_r2scan": {"lattice_angstrom": [[11.548, 0.178, 0.159], [0.178, 11.342, 0.017], [0.159, 0.017, 11.232]], "sites_fractional": [["O", 0.6495, 0.8211, 0.3266], ["Nb", 0.2913, 0.7739, 0.441], ["O", 0.8164, 0.3149, 0.841], ["O", 0.9915, 0.3333, 0.4381], ["Nb", 0.1648, 0.7893, 0.7593], ["Nb", 0.5776, 0.0472, 0.7907], ["O", 0.0144, 0.7291, 0.7582], ["O", 0.3793, 0.3724, 0.8535], ["O", 0.1204, 0.5093, 0.5018], ["O", 0.096, 0.092, 0.4111], ["Nb", 0.169, 0.0132, 0.0252], ["O", 0.8179, 0.1637, 0.0574], ["Nb", 0.2386, 0.0836, 0.4803], ["O", 0.8195, 0.1294, 0.4468], ["O", 0.7635, 0.8548, 0.5538], ["Ga", 0.9649, 0.1706, 0.461], ["Nb", 0.7986, 0.164, 0.8994], ["O", 0.9861, 0.4375, 0.7043], ["Nb", 0.6654, 0.6453, 0.8021], ["O", 0.7743, 0.7685, 0.7973], ["O", 0.212, 0.446, 0.6852], ["Ga", 0.8319, 0.3936, 0.7022], ["O", 0.5007, 0.9565, 0.9024], ["O", 0.7079, 0.5792, 0.9754], ["O", 0.5833, 0.696, 0.6703], ["O", 0.9453, 0.5318, 0.3407], ["O", 0.8096, 0.9818, 0.2353], ["O", 0.9396, 0.7751, 0.3457], ["O", 0.3947, 0.742, 0.3039], ["O", 0.963, 0.9463, 0.6682], ["Ga", 0.399, 0.84, 0.9336], ["O", 0.1717, 0.6941, 0.3722], ["O", 0.5519, 0.4055, 0.0254], ["O", 0.5158, 0.6243, 0.8869], ["O", 0.3738, 0.1737, 0.5751], ["O", 0.1434, 0.411, 0.2217], ["O", 0.889, 0.4419, 0.142], ["O", 0.4538, 0.8383, 0.511], ["O", 0.261, 0.8755, 0.0094], ["Nb", 0.6152, 0.8985, 0.4998], ["Ga", 0.3816, 0.1145, 0.2035], ["Ga", 0.2837, 0.51, 0.5416], ["O", 0.3733, 0.1196, 0.3718], ["O", 0.9619, 0.2194, 0.2398], ["O", 0.9584, 0.5838, 0.9374], ["Nb", 0.514, 0.8059, 0.2178], ["O", 0.7406, 0.5241, 0.73], ["Nb", 0.3388, 0.2884, 0.7132], ["Nb", 0.9938, 0.3785, 0.2631], ["O", 0.4317, 0.1797, 0.059], ["O", 0.4729, 0.7621, 0.0568], ["O", 0.6134, 0.0464, 0.4525], ["O", 0.2601, 0.9293, 0.4087], ["O", 0.6393, 0.1629, 0.6588], ["O", 0.4673, 0.9612, 0.2046], ["Nb", 0.8842, 0.8135, 0.6706], ["Ga", 0.3021, 0.4361, 0.2314], ["O", 0.403, 0.3878, 0.5902], ["O", 0.7348, 0.0206, 0.8321], ["O", 0.1788, 0.2453, 0.7183], ["Ga", 0.4378, 0.7504, 0.6538], ["O", 0.2133, 0.277, 0.4828], ["O", 0.1912, 0.7934, 0.5969], ["O", 0.2368, 0.0843, 0.1499], ["O", 0.5674, 0.9419, 0.6661], ["O", 0.349, 0.8044, 0.7801], ["Ga", 0.8135, 0.8292, 0.2636], ["O", 0.198, 0.0299, 0.6322], ["O", 0.1993, 0.6405, 0.8388], ["O", 0.3422, 0.4552, 0.3911], ["O", 0.8339, 0.7158, 0.1426], ["O", 0.5889, 0.6336, 0.1827], ["O", 0.9493, 0.1135, 0.8411], ["Nb", 0.013, 0.6507, 0.4209], ["O", 0.5643, 0.2846, 0.4242], ["Nb", 0.0952, 0.3522, 0.5835], ["O", 0.1208, 0.9328, 0.8354], ["Nb", 0.0894, 0.0931, 0.7579], ["O", 0.6244, 0.1979, 0.8998], ["O", 0.1752, 0.1279, 0.8998], ["O", 0.1299, 0.4139, 0.9269], ["O", 0.4391, 0.1717, 0.7954], ["Nb", 0.6893, 0.2099, 0.5139], ["Nb", 0.4027, 0.2874, 0.4308], ["Nb", 0.4857, 0.2783, 0.9476], ["Nb", 0.0872, 0.5204, 0.8298], ["O", 0.773, 0.3365, 0.567], ["Ga", 0.9055, 0.0832, 0.169], ["O", 0.3715, 0.5324, 0.1222], ["O", 0.0205, 0.9994, 0.0843], ["O", 0.3759, 0.29, 0.2552], ["O", 0.9327, 0.6842, 0.5634], ["Nb", 0.8462, 0.5801, 0.0565], ["O", 0.3565, 0.6487, 0.5548], ["Nb", 0.5155, 0.573, 0.0541], ["O", 0.0067, 0.2008, 0.6204]]}, "notes_on_the_results": {"why_null": "Values of dielectric_dependent_pbe0_with_vibrations that aren't known to be sound are left out."}, "run_times": ["r²SCAN and HSE06 on the channel's crystal in our DFT code (8 atoms): 26 s on 16 vCPUs (Intel Xeon).", "melt and quench of the insulator on the channel with PET-MAD, 10 runs (219 atoms): 1,063 to 1,536 s each on 16 vCPUs (AMD EPYC).", "r²SCAN relaxation of the stack in our DFT code, 10 runs (219 atoms): 153 to 436 s each on 16 vCPUs (AMD EPYC, Intel Xeon).", "melt, quench and vibrations of the glass with PET-MAD, on its energy's gradient, 6 runs (96 atoms): 2,752 to 3,851 s each on 4 vCPUs (AMD EPYC).", "r²SCAN relaxation of the glass in our DFT code, 6 runs (96 atoms): 265 to 511 s each on 16 vCPUs (AMD EPYC, Intel Xeon).", "levels of the glass in our DFT code, once with HSE06 and twice with dielectric-dependent PBE0, 6 runs (96 atoms): 219 to 390 s each on 16 vCPUs (AMD EPYC, Intel Xeon)."]}